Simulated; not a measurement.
{"conductor": "Ru (hcp)", "boundary": "Σ7 (0001) twist boundary", "disorientation_deg": 21.8, "guest": "Zn", "series": ["The resistance that guests add to the Σ7 (0001) twist boundary of Ru (hcp)", "The resistance that Zn adds to conductors' grain boundaries"], "method": "Landauer transmission at zero bias between two semi-infinite perfect crystals, from plane-wave PAW DFT in our DFT code, in r²SCAN, PBEsol and LAK (the meta-GGA of Lebeda, Aschebrock and Kümmel), all on one structure. The junction's potential comes from a slab of 161 atoms, with about 15 Å or more of each crystal, k-points that span 38 Å or more, a Gaussian smearing of 0.1 eV and no search for lower electronic states. Each crystal's potential comes from a bulk run of its own. The plane waves fade out smoothly around 450 eV in r²SCAN, 360 eV in PBEsol and 570 eV in LAK. The conductance per area, G, is averaged over the electrons' energies at 300 K, with the atoms at rest, and is summed over 689 inequivalent k-points in r²SCAN, which the program refined. With G₁ and G₂ the perfect crystals' ballistic conductances, the specific resistance is 1/G − (1/G₁ + 1/G₂)/2, a formula that takes the arriving electrons' directions to be randomised. 1 fΩ m² is 10⁻¹⁵ Ω m². Those sizes and methods are of the cell with 2.26 guests per nm². The clean boundary has the same cutoffs, in its own repeat.", "structure_found_by": "The clean boundary is flat, ordered and at 0 K. 5,149 trials on interatomic potentials, ranked by the learned potential PET-MAD, proposed its forms. r²SCAN relaxed the best in a periodic bicrystal, whose boundaries are about 13 Å apart, and this is the lowest that ended soundly, or the simplest that ties with it. It was then set between two perfect crystals at r²SCAN's lattice, which were held at the offset of that bicrystal's grains, and r²SCAN relaxed the 17 Å between them again, in a slab with about 7 Å or more of each. At 0.75 guests per nm², a learned potential proposed the guest's sites, r²SCAN relaxed 6 of them, and the lowest sound one was taken. Each denser cell starts from that site in a smaller repeat, with no new search, so it needn't be the lowest form at its coverage, and whether it would form wasn't calculated. Every cell was relaxed as a bicrystal with guests at one of its two boundaries, whose grains could part and slide, and then between perfect crystals as the clean one was. The guests are an ordered array, and not a random one. The dilute guest had no moment over 0.1 μB, so no cell has spin.", "tests": "On 15 ordered grain boundaries in 11 conductors, 25 Å of each crystal in the slab changed the resistance by at most 0.5%. Relaxing a region about 10 Å thicker around each of those boundaries changed its resistance by at most 2%. As a second code, SIESTA with TBtrans repeated 200 of our smaller ordered boundaries in PBEsol, on the same structures and by the same formula. Of those, 95 had a guest, and 183 were drawn at random. It gave no result on 2 more. Our DFT code's whole resistance differed from SIESTA's by a median 1.3%, and by at most 20%. In seven null tests, in which the guest was the host's own atom in a shaken supercell, the resistance came within 1.5% of the clean boundary's, and our margin for a real change is twice that. Without the refined run, what the guests add in the main method moved by a median 0.2% of the clean boundary's resistance, and by at most 3%, in 51 cells of 19 cases. A null test at copper's coherent twin was then 3.6% off, so without that run the margin is 7% at a boundary that reflects under a tenth.", "lab_check": "We found no usable measurement of what a known amount of an impurity adds to a boundary's resistance. On elemental metals' clean boundaries this method missed its lab check, as in earlier studies, since real polycrystals resisted up to several times as much.", "the_dilute_site": {"about": "In r²SCAN, PBEsol and RPBE, on r²SCAN's structures, scaled to each method's lattice, at a fixed length and at 0 K. A negative energy favours the boundary over the guest's lowest site in the bulk. In 20 tests, twice the area moved such an energy by about 0.04 eV on average (3 to 6% of the mean size), and by 0.2 eV at most. The lab check above isn't of these energies.", "sort": "in place of Ru", "distance_from_the_boundary's_plane_A": 1.09}, "by_coverage": [{"guests_per_nm2": 0.75, "guests'_spacing_along_their_rows_and_between_those_A": [12.4, 10.8], "doubts": ["Some of these results are doubtful; see the notes after them."], "results": {"r²SCAN": {"specific_resistance_fOhm_m2": 0.674, "conductance_per_fOhm_m2": 0.789, "perfect_crystal's_ballistic_conductance_per_fOhm_m2": 1.69, "percent_of_channels_reflected": 53.2, "percent_that_must_reflect_for_want_of_a_channel_at_the_same_wavevector_of_this_cell": 2.0, "program's_estimate_of_the_k_sum's_error_in_the_conductance_percent": 0.7}, "PBEsol": {"specific_resistance_fOhm_m2": 0.672, "conductance_per_fOhm_m2": 0.7881, "perfect_crystal's_ballistic_conductance_per_fOhm_m2": 1.68, "percent_of_channels_reflected": 53.0, "percent_that_must_reflect_for_want_of_a_channel_at_the_same_wavevector_of_this_cell": 2.0, "program's_estimate_of_the_k_sum's_error_in_the_conductance_percent": 0.7}, "LAK": {"specific_resistance_fOhm_m2": 0.681, "conductance_per_fOhm_m2": 0.7865, "perfect_crystal's_ballistic_conductance_per_fOhm_m2": 1.69, "percent_of_channels_reflected": 53.5, "percent_that_must_reflect_for_want_of_a_channel_at_the_same_wavevector_of_this_cell": 2.0, "program's_estimate_of_the_k_sum's_error_in_the_conductance_percent": 0.7}}, "clean_boundary's_specific_resistance_fOhm_m2": {"r²SCAN": 0.627, "PBEsol": 0.625, "LAK": 0.633}, "added_resistance_fOhm_m2": {"r²SCAN": 0.047, "PBEsol": 0.047, "LAK": 0.048}, "added_as_percent_of_the_clean": {"r²SCAN": 7, "PBEsol": 8, "LAK": 8}, "agreement": "All 3 methods with a value have it raise the resistance, by 7% to 8%.", "in_r²SCAN": {"guest's_neighbours_within_1.25_times_its_shortest_bonds_A": {"Ru": [2.58, 2.68, 2.68, 2.68, 2.69, 2.7, 2.71, 2.72, 2.77, 2.79, 2.8, 3.02]}, "widening_over_the_clean_boundary_A": 0.0, "grains'_slide_from_the_start_A": 0.02, "largest_change_in_a_distance_under_3.5_A_from_the_start_A": 0.03, "guest's_Bader_charge_e": 0.3}, "notes_on_the_results": {"doubts": ["In r²SCAN and PBEsol and LAK this cell or the clean one lacks the second, refined self-consistent run, so their difference is less sure."]}}, {"guests_per_nm2": 2.26, "guests'_spacing_along_their_rows_and_between_those_A": [7.2, 6.2], "doubts": ["Some of these results are doubtful; see the notes after them."], "results": {"r²SCAN": {"specific_resistance_fOhm_m2": 0.853, "conductance_per_fOhm_m2": 0.6916, "perfect_crystal's_ballistic_conductance_per_fOhm_m2": 1.69, "percent_of_channels_reflected": 59.0, "percent_that_must_reflect_for_want_of_a_channel_at_the_same_wavevector_of_this_cell": 4.0, "program's_estimate_of_the_k_sum's_error_in_the_conductance_percent": 0.7}, "PBEsol": {"specific_resistance_fOhm_m2": 0.851, "conductance_per_fOhm_m2": 0.6907, "perfect_crystal's_ballistic_conductance_per_fOhm_m2": 1.68, "percent_of_channels_reflected": 58.8, "percent_that_must_reflect_for_want_of_a_channel_at_the_same_wavevector_of_this_cell": 4.0, "program's_estimate_of_the_k_sum's_error_in_the_conductance_percent": 0.7}, "LAK": {"specific_resistance_fOhm_m2": 0.862, "conductance_per_fOhm_m2": 0.6885, "perfect_crystal's_ballistic_conductance_per_fOhm_m2": 1.69, "percent_of_channels_reflected": 59.4, "percent_that_must_reflect_for_want_of_a_channel_at_the_same_wavevector_of_this_cell": 4.0, "program's_estimate_of_the_k_sum's_error_in_the_conductance_percent": 0.7}}, "clean_boundary's_specific_resistance_fOhm_m2": {"r²SCAN": 0.627, "PBEsol": 0.625, "LAK": 0.633}, "added_resistance_fOhm_m2": {"r²SCAN": 0.226, "PBEsol": 0.226, "LAK": 0.229}, "added_as_percent_of_the_clean": {"r²SCAN": 36, "PBEsol": 36, "LAK": 36}, "agreement": "All 3 methods with a value have it raise the resistance, by 36%.", "in_r²SCAN": {"guest's_neighbours_within_1.25_times_its_shortest_bonds_A": {"Ru": [2.68, 2.69, 2.71, 2.71, 2.71, 2.72, 2.72, 2.74, 2.74, 2.79, 2.8, 2.8]}, "widening_over_the_clean_boundary_A": 0.02, "grains'_slide_from_the_start_A": 0.53, "largest_change_in_a_distance_under_3.5_A_from_the_start_A": 0.91, "guest's_Bader_charge_e": 0.29}, "notes_on_the_results": {"doubts": ["From its start at the searched site the grains slid by 0.5 Å, and neighbours' distances changed by up to 0.9 Å. So the boundary has changed its form, and the added resistance includes that.", "In r²SCAN and PBEsol and LAK this cell or the clean one lacks the second, refined self-consistent run, so their difference is less sure."]}}], "the_boundary": {"about": "In r²SCAN, for the clean boundary in the periodic bicrystal. A bond joins atoms within 3.24 Å. An atom is disturbed if its neighbours lie, as a root mean square, over a tenth of the shortest bond from their places in either grain.", "lattice_constants_A": [2.704, 2.704, 4.262], "energy_J_m2": 1.159, "excess_volume_A3_per_A2": 0.14, "repeat's_area_A2": 44.3, "the_boundary's_plane_is": "no mirror or glide plane", "disturbed_atoms_per_nm2": 31.6, "net_bonds_missing_per_nm2": 6.8, "shortest_distances_A": {"bicrystal": {"Ru–Ru": 2.48}, "bulk": {"Ru–Ru": 2.64}}}, "structure_at_2.26_guests_per_nm2": {"guest's_place_among_the_atoms_between_counted_from_0": 27, "repeat_in_the_plane_A": [[6.1959, -3.5772, 0.0], [6.1959, 3.5772, 0.0]], "lower_crystal": {"fills_the_heights_below_A": 4.332, "vectors_A": [[2.6554, -0.511, 0.0], [-0.8851, 2.5551, 0.0], [0.0, 0.0, 4.2623]], "atoms_A": [["Ru", -3.267, 5.166, 5.397], ["Ru", -2.087, 4.144, 7.528]]}, "atoms_between_A": [["Ru", 2.926, 1.588, 5.411], ["Ru", 8.236, 0.567, 5.396], ["Ru", 1.159, -0.457, 5.411], ["Ru", 6.471, -1.475, 5.396], ["Ru", 5.584, 1.075, 5.395], ["Ru", 10.895, 0.055, 5.409], ["Ru", 3.814, -0.964, 5.412], ["Ru", 5.876, 2.609, 7.541], ["Ru", 4.997, -1.989, 7.54], ["Ru", 9.417, -0.453, 7.54], ["Ru", 7.648, -2.513, 7.551], ["Ru", 8.546, 2.106, 7.55], ["Ru", 4.098, 0.575, 7.552], ["Ru", 6.763, 0.055, 7.546], ["Ru", 8.225, 0.575, 9.62], ["Ru", 5.585, 1.062, 9.623], ["Ru", 6.486, -1.471, 9.625], ["Ru", 10.891, 0.057, 9.667], ["Ru", 3.834, -0.957, 9.686], ["Ru", 1.153, -0.477, 9.688], ["Ru", 2.911, 1.602, 9.689], ["Ru", 5.028, -2.013, 11.743], ["Ru", 5.827, 2.599, 11.746], ["Ru", 9.428, -0.414, 11.748], ["Ru", 8.583, 2.174, 11.79], ["Ru", 4.029, 0.575, 11.799], ["Ru", 7.696, -2.588, 11.804], ["Zn", 6.776, 0.054, 11.848], ["Ru", 2.712, 0.025, 14.06], ["Ru", 8.02, 1.025, 14.087], ["Ru", 5.388, 0.533, 14.089], ["Ru", 7.133, -1.474, 14.092], ["Ru", 9.834, -1.02, 14.128], ["Ru", 6.272, 3.121, 14.132], ["Ru", 4.453, -2.034, 14.138], ["Ru", 8.33, -0.495, 16.182], ["Ru", 6.562, 1.56, 16.179], ["Ru", 5.662, -0.994, 16.182], ["Ru", 1.255, 0.558, 16.207], ["Ru", 2.991, -1.509, 16.207], ["Ru", 10.983, 0.022, 16.207], ["Ru", 3.911, 1.028, 16.21], ["Ru", 5.38, 0.537, 18.318], ["Ru", 4.486, -2.015, 18.323], ["Ru", 6.268, 3.091, 18.32], ["Ru", 8.029, 1.041, 18.318], ["Ru", 2.719, 0.025, 18.321], ["Ru", 7.141, -1.504, 18.32], ["Ru", 9.799, -1.004, 18.321], ["Ru", 8.326, -0.486, 20.459], ["Ru", 6.555, 1.557, 20.459], ["Ru", 10.981, 0.024, 20.455], ["Ru", 3.014, -1.508, 20.463], ["Ru", 1.245, 0.536, 20.464], ["Ru", 5.671, -0.998, 20.458], ["Ru", 3.9, 1.046, 20.464]], "upper_crystal": {"fills_the_heights_above_A": 21.525, "vectors_A": [[2.6554, 0.511, 0.0], [-1.7702, 2.0441, 0.0], [0.0, 0.0, 4.2623]], "atoms_A": [["Ru", -4.066, 6.668, 16.197], ["Ru", -2.591, 6.157, 18.328]]}}, "run_times": ["r²SCAN relaxation between two leads, in our DFT code (105 atoms): 12 s on one H200.", "r²SCAN relaxation of a bicrystal and its third vector, in our DFT code, 4 runs (84 to 252 atoms): 40 to 377 s each on 32 vCPUs (AMD EPYC, AMD EPYC 9755, Intel Xeon).", "r²SCAN relaxation between two leads, in our DFT code, 2 runs (105 to 315 atoms): 165 to 1,066 s each on 32 vCPUs (AMD EPYC).", "r²SCAN transmission in our DFT code, 2 runs (161 to 483 atoms): 102 to 999 s each on one H100.", "PBEsol transmission in our DFT code (483 atoms): 971 s on one H100.", "LAK transmission in our DFT code, 2 runs (161 to 483 atoms): 118 to 2,808 s each on one H100.", "PBEsol transmission in our DFT code, 2 runs (161 atoms): 869 to 6,716 s each on 32 vCPUs (AMD EPYC, Intel Xeon).", "r²SCAN transmission in our DFT code (161 atoms): 4,471 s on 32 vCPUs (AMD EPYC).", "LAK transmission in our DFT code (161 atoms): 3,827 s on 32 vCPUs (AMD EPYC)."]}